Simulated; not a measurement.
{"formula": "CaAgZnGa2", "space_group": "I-4m2", "property": "Bader charges", "method": {"name": "r²SCAN, with Bader's analysis of the density", "program": "our DFT code", "known_error": "In our tests on over 100 crystals, our DFT code's and VASP's mean charges of an element differed by 0.01 e in the median, and by about 0.3 e at most, in perchlorates, where our DFT code's match a calculation with all the electrons."}, "notes": ["A Bader charge is not an oxidation state: in a salt it's usually smaller, and in an alloy it also counts how the atoms share the space.", "Our own script averages the atoms' charges, and gives any maximum of the density on a bond between two like atoms of a non-metal or metalloid to those atoms.", "Electrons between the atoms, as in an electride, count as an atom's unless the density has a maximum there."], "values": {"mean_charges_e": {"Ca": 1.41, "Ag": -0.57, "Zn": -0.11, "Ga": -0.37}, "mean_basin_volumes_Å3": {"Ca": 14.7, "Ag": 22.7, "Zn": 18.2, "Ga": 21.4}}, "structure": {"cell": {"a": 4.286, "c": 10.719}, "sites": [["Ca", "2a", 0, 0, 0], ["Ag", "2c", 0, 0.5, 0.25], ["Zn", "2d", 0, 0.5, 0.75], ["Ga", "4e", 0, 0, 0.3845]], "relaxed_in": "r²SCAN", "starting_structure": "a calculated one from the Alexandria database"}, "ground_state": {"method": "r²SCAN", "program": "our DFT code", "energy_above_hull_meV_per_atom": 36, "magnetic_order": "none"}, "run_times": {"this_property": ["Our DFT code, r²SCAN single point with Bader charges (5 atoms, 864 k-points): 19 s on 4 vCPUs (AMD EPYC)."]}}